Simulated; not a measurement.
{"formula": "Cs6AgAu2I3", "space_group": "C2/m", "property": "orbital make-up of the electronic states", "method": {"name": "r²SCAN+rVV10, with Löwdin's projections of the states", "program": "our DFT code", "known_error": "In our tests on 61 crystals, our DFT code and VASP agreed within 0.05 eV on a centre and 1 point on a share nine times in ten, but another choice of orbitals often changes a share by 10 to 60% of itself, and typically moves a centre by 0.1 eV, or by 0.3 for an early metal's d and 0.7 for a metal's p."}, "notes": ["Our DFT code projects the states on free atoms' orbitals, made orthogonal by Löwdin's method, and our own script averages over energy, so counts and shares are approximate.", "A shell's centre is the mean energy of the middle 80% of its filled states, over all its element's atoms, and its marks are the means around their 10% and 90% points. Its count includes its share of the bonds, so a formally empty shell has one too.", "Energies are from the valence-band top, and states are counted down to −12 eV, or −17 for Cs 5p and I 5p. A shell may have gaps between its marks, so its centre is a mean and needn't be a level. Weight in a distant band can pull a mark far out, and the centre too.", "The shares of the highest filled and the lowest empty state are means over any states that are degenerate with them. Those within 0.3 eV can differ, since a flatter band nearby can outweigh that state.", "The empty d shell of Cs isn't projected on, so the other atoms' shares take in part of that weight.", "These states are calculated without spin–orbit coupling, which would split Au 5d, Cs 5p and I 5p.", "The remaining notes are on the crystal's structure and ground state.", "r²SCAN+rVV10 puts Cu's and Ag's filled d levels too high, so such a compound's gap is typically 0.6 to 1.1 eV too narrow, and can close."], "caution": "Some of these results are doubtful; see the notes after them.", "values": {"filled_shells": {"Cs 5p": {"electrons_per_atom": 6.0, "centre_eV": -8.55, "lower_mark_eV": -8.7, "upper_mark_eV": -8.5}, "Ag 4d": {"electrons_per_atom": 10.0, "centre_eV": -2.73, "lower_mark_eV": -2.8, "upper_mark_eV": -2.7}, "Au 5d": {"electrons_per_atom": 10.0, "centre_eV": -2.26, "lower_mark_eV": -2.3, "upper_mark_eV": -2.2}, "I 5p": {"electrons_per_atom": 5.7, "centre_eV": -2.05, "lower_mark_eV": -2.3, "upper_mark_eV": -1.8}}, "shares_within_0.3_eV_of_the_valence_band_top_percent": {"I 5p": 3, "the rest": 97}, "shares_within_0.3_eV_of_the_conduction_band_bottom_percent": {"I 5p": 2, "the rest": 98}, "shares_of_the_highest_filled_state_percent": {"I 5p": 4, "the rest": 96}, "shares_of_the_lowest_empty_state_percent": {"the rest": 100}}, "structure": {"cell": {"a": 9.116, "b": 15.791, "c": 9.185, "beta": 109.32}, "sites": [["Cs", "4i", 0.2629, 0, 0.7669], ["Cs", "8j", 0.2508, 0.3297, 0.7636], ["Ag", "2a", 0, 0, 0], ["Au", "4g", 0, 0.3325, 0], ["I", "2d", 0, 0.5, 0.5], ["I", "4h", 0, 0.1633, 0.5]], "relaxed_in": "r²SCAN+rVV10", "starting_structure": "a calculated one from the Alexandria database"}, "ground_state": {"method": "r²SCAN+rVV10", "program": "our DFT code", "energy_above_hull_meV_per_atom": 108, "magnetic_order": "none"}, "notes_on_the_results": {"notes": ["The highest energy at which Cs 5p holds most of the states is −8.37 eV, and the next band begins 5.60 eV above that.", "The rest of the states lies in shells that aren't named, such as most elements' outer s, or in no orbital, as between the atoms. At the valence-band top and conduction-band bottom it is so large that the named shells are a poor description. Most metals' empty p shells aren't projected on, so their neighbours' counts and shares take in part of that weight."]}, "run_times": {"this_property": ["Our DFT code, r²SCAN+rVV10 single point with density of states (12 atoms, 48 k-points, 448-point k-mesh for the density of states): 99 s on 16 vCPUs (Intel Xeon)."]}}